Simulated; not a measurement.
{"formula": "Mn3Ir", "space_group": "Pm-3m", "property": "relaxed structure and ground state", "method": {"name": "revPBE+D3", "program": "dft", "in_general": "The crystal is relaxed with density functional theory in a plane-wave PAW code, using revPBE+D3, with spin. That is revPBE, a GGA functional, with the D3(BJ) correction for dispersion forces. DFT starts from a learned potential's guess (PET-MAD or PET-OMat) where that lies near the starting structure, and from the starting structure too where the guess goes far. A few collinear magnetic orders are tried wherever a moment survives, and the relaxation keeps the starting symmetry unless such an order lowers it. All this is at 0 K, for perfectly ordered crystals, without zero-point energy, spin–orbit coupling or a Hubbard U."}, "caution": "Some of these results are doubtful; see the notes after them.", "values": {"volume_Å3_per_atom": 12.1, "density_g_per_cm3": 12.25, "formation_energy_eV_per_atom": -0.2, "band_gap_eV": 0.0, "magnetic_order": "ferrimagnetic", "net_spin_moment_μB_per_formula_unit": 1.35, "largest_atomic_spin_moment_μB": 2.56}, "structure": {"cell": {"a": 3.644}, "sites": [["Mn", "3c", 0, 0.5, 0.5], ["Ir", "1a", 0, 0, 0]], "relaxed_in": "revPBE+D3", "starting_structure": "a calculated one from the Alexandria database", "before_relaxation": {"space_group": "Pm-3m", "cell": {"a": 3.694}, "sites": [["Mn", "3c", 0, 0.5, 0.5], ["Ir", "1a", 0, 0, 0]]}}, "notes_on_the_results": {"notes": ["Relaxed Mn₃Ir: space group Pm-3m, 4 atoms in the primitive cell, 12.10 Å³ per atom, 12.25 g/cm³", "Neighbours: Mn has 8 Mn at 2.58 Å and 4 Ir at 2.58 Å [cuboctahedron]. Ir has 12 Mn at 2.58 Å [cuboctahedron]. The shortest Ir–Ir distance is 3.64 Å.", "Formation energy: −0.200 eV per atom, from antiferromagnetic γ-Mn (space group I4/mmm, not its usual form) and fcc Ir (space group Fm-3m).", "Magnetism: ferrimagnetic, with a net moment of 1.35 μB per formula unit (μ₀M = 0.326 T). Spins are opposed in 2/3 of the Mn–Mn pairs at 2.58 Å and in none at 3.64 Å. The moments within atomic spheres, whose radii are about 0.4 of each atom's shortest bond and so grow with it, are Mn 1.93 and −2.56 μB.", "This is the lowest state found from 19 collinear starts. On one structure close to the final one, rougher runs with fewer k-points give the states these energies in meV per Mn, by the share of Mn–Mn pairs that are opposed: this order (2/3 at 2.58 Å and none at 3.64 Å), −214; 2/3 at 2.58 Å and 1/3 at 3.64 Å, −107; half at 2.58 Å and all at 3.64 Å (1.7 μB on Mn), −80; half at 2.58 Å and 2/3 at 3.64 Å, −48; parallel (0.9 μB on Mn), 0. With each relaxed and with the full k-points, this state lies 175 meV per Mn below parallel spins. The list leaves out further states, from −46 up.", "By our own fit to the orders' energies, the couplings compete. So a non-collinear order, which this search leaves out, is likely to be lower.", "Band gap (revPBE+D3): none, so it is a metal. The density of states at the Fermi level, averaged over about 0.1 eV, is 0.81 per eV per atom. Its spin polarisation is 22%, in favour of the minority spin."], "on_the_method": {"caveats": ["Its ground state is ferrimagnetic by opposed spins, unequal in size or number, on sites that are all alike in the starting structure."]}}, "run_times": {"this_calculation": ["revPBE+D3 single point, 22 runs: from 4 s (4 atoms, 686 k-points, spin-polarised, light settings) to 46 s (8 atoms, 432 k-points, spin-polarised, light settings) on 4 vCPUs, summing to 4.5 min.", "revPBE+D3 relaxation, 9 runs (spin-polarised): from 6 s (4 atoms, 686 k-points, 6 steps) to 59 s (4 atoms, 4,394 k-points, 5 steps) on 4 vCPUs, summing to 2.5 min.", "revPBE+D3 relaxation, 3 runs (spin-polarised): from 11 s (4 atoms, 4,312 k-points, 5 steps) to 13 s (8 atoms, 432 k-points, 7 steps) on 16 vCPUs, summing to 36 s.", "revPBE+D3 single point, 4 runs (4 atoms, spin-polarised): from 5 s to 50 s (both of those: 256 k-points) on 4 vCPUs, summing to 84 s.", "revPBE+D3 single point with band energies (4 atoms, 4,312 k-points, bands at 382 k-points, spin-polarised): 18 s on 4 vCPUs (AMD EPYC).", "s-dftd3, D3 dispersion energies at several volumes (4 atoms): 1 s on 4 vCPUs (AMD EPYC).", "Together these used 44 vCPU-minutes."]}}